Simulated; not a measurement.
{"formula": "TiNbCrMn", "space_group": "F-43m", "property": "magnetic moments under pressure", "method": {"name": "r²SCAN, from cells of slightly less and more volume with the shape and atoms relaxed, at 0 K", "program": "dft", "known_error": "In our tests of r²SCAN on three strongly magnetic metals, the net moment's fall with pressure was within 12% of the measured one in two of them, but three times too small in YFe₂, and in 29 crystals whose d ln m/d ln V was 1 or more, another meta-GGA found no magnetic order in half, and typically differed by a factor of two in the rest."}, "notes": ["r²SCAN can give V, Cr or Mn moments that are too large, or that the real metal lacks, and may then make it far too soft. In one test, on ten metals in which a third or more of the atoms were of those elements and had at least 1 μB, three bulk moduli were 24 to 43% below the measured ones, and the rest within 18%.", "The remaining notes are on the crystal's structure and ground state.", "r²SCAN puts the magnetic metals Cr, Fe and Co too low in energy beside many of their compounds, so one that has been made can seem unstable, most of all where that element is among its competing phases.", "r²SCAN can give a metal moments that are too large, or that the real one lacks, and can choose the wrong order."], "structure": {"cell": {"a": 6.118}, "sites": [["Ti", "4a", 0, 0, 0], ["Nb", "4b", 0.5, 0.5, 0.5], ["Cr", "4c", 0.25, 0.25, 0.25], ["Mn", "4d", 0.75, 0.75, 0.75]], "relaxed_in": "r²SCAN", "starting_structure": "a calculated one from the Alexandria database"}, "values": {"log_moment_slope_with_log_volume": 3.79, "hydrostatic_bulk_modulus_GPa": 153}, "ground_state": {"method": "r²SCAN", "program": "dft", "energy_above_hull_meV_per_atom": 100, "magnetic_order": "ferrimagnetic"}, "notes_on_the_results": {"notes": ["With 2% less and more volume (steps of 0.02 in ln V), and the shape and atoms relaxed, in the same magnetic order, the pressure changes by +3.24 and −2.89 GPa, which is a bulk modulus of 153 GPa.", "The integral of the spin density's size, which is 1.09 μB per atom, changes by −7.22% when squeezed and by +7.93% when stretched, so d ln m/d ln V is 3.79. The net moment changes by −0.044 and +0.045 μB per formula unit."]}, "run_times": {"this_property": ["r²SCAN relaxation in a fixed cell, 3 runs (4 atoms, 15×15×15 k-mesh, spin-polarised, 1 step): 5 to 20 s each on 16 vCPUs, summing to 43 s."]}}